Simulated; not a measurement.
{"formula": "Cs2RbPaF8", "space_group": "I-4m2", "property": "effective masses", "method": {"name": "r²SCAN without spin–orbit coupling or phonons, as the bare bands' conductivity masses, averaged over each edge's carriers at 300 K", "program": "The DFT code and BoltzTraP2 26.3.1"}, "notes": ["A carrier's mass is the harmonic mean over directions.", "The distance to the next band is the least at one k-point, among the states within 0.1 eV of the edge.", "A density-of-states mass gives the effective density of states at 300 K, and can lie under the conductivity mass where a band isn't parabolic.", "Values are capped at 50 mₑ. A heavier mass is only rough, and the interpolation's noise can make it far too light.", "In reality an actinide's 5f bands are much changed by spin–orbit coupling and by correlation, which are left out, so the figures for any edge that is made of them are only a rough guide.", "Coordinates of k are in the reciprocal axes of the conventional cell.", "The remaining notes are on the crystal's structure and ground state.", "Few compounds of Pa have been made, so a missing competing phase is likelier than usual.", "Where empty 5f levels set the gap, that in r²SCAN can be far narrower than a hybrid functional's, and we haven't tested it against measurement.", "With spin–orbit coupling a gap in r²SCAN is usually too narrow, so it needn't be nearer the real one than the gap without."], "caution": "Some of these results are doubtful; see the notes after them.", "structure": {"cell": {"a": 6.458, "c": 12.291}, "sites": [["Cs", "2a", 0, 0, 0], ["Cs", "2c", 0, 0.5, 0.25], ["Rb", "2b", 0, 0, 0.5], ["Pa", "2d", 0, 0.5, 0.75], ["F", "16j", 0.1955, 0.2992, 0.6457]], "relaxed_in": "r²SCAN", "starting_structure": "a calculated one from the Alexandria database"}, "values": {"electron_mass_mₑ": "over 50", "electron_masses_by_direction_mₑ": {"in the ab plane": "over 50", "along c": "over 50"}, "electron_density_of_states_mass_mₑ": "over 50", "conduction_bottom_at": "Γ", "distance_to_the_next_conduction_band_eV": 0.0, "hole_mass_mₑ": 41, "hole_masses_by_direction_mₑ": {"in the ab plane": 29, "along c": "over 50"}, "hole_density_of_states_mass_mₑ": 27, "effective_density_of_valence_states_at_300_K_per_cm3": 3.5e+21, "valence_top_at": "zone-boundary point k = (0.5, 0.5, 0)", "distance_to_the_next_valence_band_eV": 0.0}, "ground_state": {"method": "r²SCAN", "program": "dft", "energy_above_hull_meV_per_atom": 7, "magnetic_order": "none"}, "notes_on_the_results": {"notes": ["The conduction band comes within 0.02 eV of its bottom at the zone-boundary point k = (0.5, 0.5, 0) too.", "Electrons, whose edge lies at Γ: 350 mₑ in the ab plane and 590 along c, with a harmonic mean of 400. Their band comes within 0.02 eV of that edge at the zone-boundary point k = (0.5, 0.5, 0), where the gap counts as direct. Their density-of-states mass, with all bands and valleys, is 70 mₑ. At the edge's own wavevector, the next band lies 0.03 eV higher. Among the states within 0.1 eV of the edge, that vertical distance falls to zero.", "Holes, whose edge lies at the zone-boundary point k = (0.5, 0.5, 0): 28.7 mₑ in the ab plane and 290 along c, with a harmonic mean of 41.0. Their density-of-states mass, with all bands and valleys, is 27.0 mₑ. At the edge's own wavevector, the next band lies 0.06 eV lower. Among the states within 0.1 eV of the edge, that vertical distance falls to zero.", "With spin–orbit coupling the conduction bottom is at the zone-boundary point k = (0.5, 0, 0.5), so the electrons' masses may differ from these.", "A check of the slopes at some points suggests that the interpolation makes the electrons about 10% too heavy."], "on_the_method": {"known_error": "We have no test on bands as narrow as its electrons' and holes', whose masses depend strongly on the functional, and whose real carriers often hop as small polarons."}}, "run_times": {"this_property": ["r²SCAN single point with band energies, 2 runs (12 atoms, 32 k-points): 14 s (bands at 1 k-point) and 19 s (bands at 27 k-points) on 4 vCPUs (Intel Xeon).", "r²SCAN single point with band energies, 3 runs (12 atoms, 32 k-points): from 8 s (bands at 95 k-points) to 18 s (bands at 320 k-points) on 16 vCPUs (AMD EPYC), summing to 44 s.", "BoltzTraP2, band interpolation and Boltzmann transport (12 atoms, 13 bands, 82 irreducible k-points): 8 s on 4 vCPUs (Intel Xeon).", "Together these used 14 vCPU-minutes."]}}